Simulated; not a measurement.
{"formula": "MgNi2P", "space_group": "Pnma", "property": "shifts of the vibrations at Γ with pressure", "method": {"name": "harmonic modes at Γ, from force constants by perturbation theory in r²SCAN, in cells with 2% less and more volume, with the shape and atoms relaxed", "program": "The DFT code, with our own scripts for the modes and their slopes", "known_error": "In our only test on a metal, Sb, the slope was nearly twice the measured one, while in 14 insulators without moments, half of 62 measured slopes, all under 10 cm⁻¹ per GPa, were met within 0.4."}, "notes": ["A Grüneisen parameter is −d ln ν/d ln V, and a slope is that times the frequency over the bulk modulus, both at zero pressure and 0 K.", "In our tests, two codes' Grüneisen parameters differed by up to 0.15 for lines above 170 cm⁻¹, and mostly by up to 0.4 for those from 90 to 150, and none under 90 was compared. For a line near 90 cm⁻¹ that pressure softens fast, they were −5.9 and −4.4.", "In our tests on 20 non-magnetic metals in r²SCAN, 1.5 times the k-points along each axis changed the highest line's Grüneisen parameter by 3% or less in 18, and by 10 and 14% in the other two.", "The k-points can move a metal's low modes far: in our tests a denser mesh raised one by half in one metal, and made a large imaginary one real in another."], "caution": "Some of these results are doubtful; see the notes after them.", "values": {"highest_mode_slope_cm-1_per_GPa": 4.7, "highest_mode_gruneisen_parameter": 1.71, "least_gruneisen_parameter_of_modes_from_50_cm-1": 1.1, "modes": [{"frequency_cm-1": 92, "symmetry": "Au", "allowed_in": "neither Raman nor infrared", "gruneisen_parameter": 1.1, "slope_cm-1_per_GPa": 0.7, "kinetic_energy_and_motion": "Ni 86%"}, {"frequency_cm-1": 96, "symmetry": "B2u", "allowed_in": "infrared", "gruneisen_parameter": 3.4, "slope_cm-1_per_GPa": 2.3, "kinetic_energy_and_motion": "Ni 81%"}, {"frequency_cm-1": 107, "symmetry": "Ag", "allowed_in": "Raman", "gruneisen_parameter": 1.3, "slope_cm-1_per_GPa": 1.0, "kinetic_energy_and_motion": "Ni 79%"}, {"frequency_cm-1": 121, "symmetry": "B3g", "allowed_in": "Raman", "gruneisen_parameter": 2.0, "slope_cm-1_per_GPa": 1.7, "kinetic_energy_and_motion": "Ni 90%"}, {"frequency_cm-1": 132, "symmetry": "Au", "allowed_in": "neither Raman nor infrared", "gruneisen_parameter": 1.7, "slope_cm-1_per_GPa": 1.5, "kinetic_energy_and_motion": "Ni 95%"}, {"frequency_cm-1": 137, "symmetry": "B2u", "allowed_in": "infrared", "gruneisen_parameter": 2.9, "slope_cm-1_per_GPa": 2.7, "kinetic_energy_and_motion": "Ni 97%"}, {"frequency_cm-1": 139, "symmetry": "B1g", "allowed_in": "Raman", "gruneisen_parameter": 1.8, "slope_cm-1_per_GPa": 1.7, "kinetic_energy_and_motion": "Ni 99%"}, {"frequency_cm-1": 145, "symmetry": "B2g", "allowed_in": "Raman", "gruneisen_parameter": 1.9, "slope_cm-1_per_GPa": 1.9, "kinetic_energy_and_motion": "Ni 92%"}, {"frequency_cm-1": 149, "symmetry": "B1u", "allowed_in": "infrared", "gruneisen_parameter": 1.7, "slope_cm-1_per_GPa": 1.8, "kinetic_energy_and_motion": "Ni 93%"}, {"frequency_cm-1": 149, "symmetry": "B3g", "allowed_in": "Raman", "gruneisen_parameter": 2.3, "slope_cm-1_per_GPa": 2.4, "kinetic_energy_and_motion": "Ni 91%"}, {"frequency_cm-1": 156, "symmetry": "B1g", "allowed_in": "Raman", "gruneisen_parameter": 1.8, "slope_cm-1_per_GPa": 1.9, "kinetic_energy_and_motion": "Ni 93%"}, {"frequency_cm-1": 157, "symmetry": "B3u", "allowed_in": "infrared", "gruneisen_parameter": 2.6, "slope_cm-1_per_GPa": 2.8, "kinetic_energy_and_motion": "Ni 98%"}, {"frequency_cm-1": 163, "symmetry": "Au", "allowed_in": "neither Raman nor infrared", "gruneisen_parameter": 2.8, "slope_cm-1_per_GPa": 3.1, "kinetic_energy_and_motion": "Ni 87%"}, {"frequency_cm-1": 169, "symmetry": "B3g", "allowed_in": "Raman", "gruneisen_parameter": 1.4, "slope_cm-1_per_GPa": 1.6, "kinetic_energy_and_motion": "Ni 71%, P 17%"}, {"frequency_cm-1": 186, "symmetry": "B2g", "allowed_in": "Raman", "gruneisen_parameter": 1.26, "slope_cm-1_per_GPa": 1.6, "kinetic_energy_and_motion": "Mg 51%, P 29%, Ni 20%"}, {"frequency_cm-1": 187, "symmetry": "Ag", "allowed_in": "Raman", "gruneisen_parameter": 1.3, "slope_cm-1_per_GPa": 1.7, "kinetic_energy_and_motion": "Ni 81%, P 16%"}, {"frequency_cm-1": 198, "symmetry": "Ag", "allowed_in": "Raman", "gruneisen_parameter": 1.56, "slope_cm-1_per_GPa": 2.1, "kinetic_energy_and_motion": "Mg 61%, Ni 20%, P 19%"}, {"frequency_cm-1": 202, "symmetry": "B3u", "allowed_in": "infrared", "gruneisen_parameter": 1.89, "slope_cm-1_per_GPa": 2.6, "kinetic_energy_and_motion": "Mg 73%, P 20%"}, {"frequency_cm-1": 207, "symmetry": "Au", "allowed_in": "neither Raman nor infrared", "gruneisen_parameter": 1.55, "slope_cm-1_per_GPa": 2.2, "kinetic_energy_and_motion": "Mg 78%, Ni 22%"}, {"frequency_cm-1": 215, "symmetry": "B2u", "allowed_in": "infrared", "gruneisen_parameter": 1.87, "slope_cm-1_per_GPa": 2.8, "kinetic_energy_and_motion": "Mg 73%, Ni 26%"}, {"frequency_cm-1": 216, "symmetry": "B1g", "allowed_in": "Raman", "gruneisen_parameter": 2.09, "slope_cm-1_per_GPa": 3.1, "kinetic_energy_and_motion": "Ni 80%, Mg 20%"}, {"frequency_cm-1": 227, "symmetry": "B1u", "allowed_in": "infrared", "gruneisen_parameter": 1.82, "slope_cm-1_per_GPa": 2.8, "kinetic_energy_and_motion": "Mg 56%, Ni 29%"}, {"frequency_cm-1": 228, "symmetry": "B1g", "allowed_in": "Raman", "gruneisen_parameter": 1.52, "slope_cm-1_per_GPa": 2.4, "kinetic_energy_and_motion": "Mg 70%, Ni 26%"}, {"frequency_cm-1": 235, "symmetry": "B3g", "allowed_in": "Raman", "gruneisen_parameter": 1.7, "slope_cm-1_per_GPa": 2.7, "kinetic_energy_and_motion": "Mg 74%, Ni 22%"}, {"frequency_cm-1": 236, "symmetry": "B1u", "allowed_in": "infrared", "gruneisen_parameter": 1.57, "slope_cm-1_per_GPa": 2.5, "kinetic_energy_and_motion": "Ni 57%, Mg 28%"}, {"frequency_cm-1": 237, "symmetry": "B2g", "allowed_in": "Raman", "gruneisen_parameter": 1.84, "slope_cm-1_per_GPa": 3.0, "kinetic_energy_and_motion": "Ni 75%, Mg 18%"}, {"frequency_cm-1": 252, "symmetry": "B2g", "allowed_in": "Raman", "gruneisen_parameter": 2.07, "slope_cm-1_per_GPa": 3.6, "kinetic_energy_and_motion": "Mg 71%, Ni 26%"}, {"frequency_cm-1": 256, "symmetry": "Ag", "allowed_in": "Raman", "gruneisen_parameter": 1.38, "slope_cm-1_per_GPa": 2.4, "kinetic_energy_and_motion": "Ni 78%"}, {"frequency_cm-1": 261, "symmetry": "B1u", "allowed_in": "infrared", "gruneisen_parameter": 1.76, "slope_cm-1_per_GPa": 3.1, "kinetic_energy_and_motion": "Mg 55%, Ni 35%"}, {"frequency_cm-1": 266, "symmetry": "Ag", "allowed_in": "Raman", "gruneisen_parameter": 2.0, "slope_cm-1_per_GPa": 3.6, "kinetic_energy_and_motion": "Mg 76%"}, {"frequency_cm-1": 267, "symmetry": "B3u", "allowed_in": "infrared", "gruneisen_parameter": 1.8, "slope_cm-1_per_GPa": 3.3, "kinetic_energy_and_motion": "Ni 56%, Mg 37%"}, {"frequency_cm-1": 270, "symmetry": "B2g", "allowed_in": "Raman", "gruneisen_parameter": 1.43, "slope_cm-1_per_GPa": 2.6, "kinetic_energy_and_motion": "Ni 75%"}, {"frequency_cm-1": 281, "symmetry": "B3u", "allowed_in": "infrared", "gruneisen_parameter": 1.8, "slope_cm-1_per_GPa": 3.5, "kinetic_energy_and_motion": "Ni 59%, Mg 37%"}, {"frequency_cm-1": 340, "symmetry": "Ag", "allowed_in": "Raman", "gruneisen_parameter": 1.77, "slope_cm-1_per_GPa": 4.1, "kinetic_energy_and_motion": "P 66%, Mg 19%; stretches Ni–P"}, {"frequency_cm-1": 351, "symmetry": "B3u", "allowed_in": "infrared", "gruneisen_parameter": 1.56, "slope_cm-1_per_GPa": 3.7, "kinetic_energy_and_motion": "P 78%, Mg 17%; stretches Ni–P"}, {"frequency_cm-1": 358, "symmetry": "Au", "allowed_in": "neither Raman nor infrared", "gruneisen_parameter": 1.81, "slope_cm-1_per_GPa": 4.4, "kinetic_energy_and_motion": "P 89%; stretches Ni–P"}, {"frequency_cm-1": 365, "symmetry": "B2u", "allowed_in": "infrared", "gruneisen_parameter": 2.08, "slope_cm-1_per_GPa": 5.2, "kinetic_energy_and_motion": "P 71%, Ni 29%; stretches Ni–P"}, {"frequency_cm-1": 375, "symmetry": "B1g", "allowed_in": "Raman", "gruneisen_parameter": 1.73, "slope_cm-1_per_GPa": 4.4, "kinetic_energy_and_motion": "P 95%; stretches Ni–P"}, {"frequency_cm-1": 379, "symmetry": "B3g", "allowed_in": "Raman", "gruneisen_parameter": 2.03, "slope_cm-1_per_GPa": 5.3, "kinetic_energy_and_motion": "P 73%, Ni 26%; stretches Ni–P"}, {"frequency_cm-1": 386, "symmetry": "B1u", "allowed_in": "infrared", "gruneisen_parameter": 1.69, "slope_cm-1_per_GPa": 4.5, "kinetic_energy_and_motion": "P 83%; stretches Ni–P"}, {"frequency_cm-1": 389, "symmetry": "B2g", "allowed_in": "Raman", "gruneisen_parameter": 1.86, "slope_cm-1_per_GPa": 5.0, "kinetic_energy_and_motion": "P 55%, Mg 41%"}, {"frequency_cm-1": 393, "symmetry": "B1u", "allowed_in": "infrared", "gruneisen_parameter": 1.94, "slope_cm-1_per_GPa": 5.2, "kinetic_energy_and_motion": "P 57%, Mg 32%; stretches Ni–P"}, {"frequency_cm-1": 394, "symmetry": "B3u", "allowed_in": "infrared", "gruneisen_parameter": 1.97, "slope_cm-1_per_GPa": 5.3, "kinetic_energy_and_motion": "P 72%, Mg 21%; stretches Ni–P"}, {"frequency_cm-1": 403, "symmetry": "Ag", "allowed_in": "Raman", "gruneisen_parameter": 1.96, "slope_cm-1_per_GPa": 5.4, "kinetic_energy_and_motion": "P 66%, Mg 19%; stretches Ni–P"}, {"frequency_cm-1": 404, "symmetry": "B2g", "allowed_in": "Raman", "gruneisen_parameter": 1.71, "slope_cm-1_per_GPa": 4.7, "kinetic_energy_and_motion": "P 89%; stretches Ni–P"}], "bulk_modulus_GPa": 146, "percent_change_of_axes_for_1_percent_of_volume": {"a": 0.33, "b": 0.22, "c": 0.45}}, "structure": {"cell": {"a": 6.405, "b": 6.294, "c": 4.98}, "sites": [["Mg", "4c", 0.0184, 0.25, 0.1268], ["Ni", "8d", 0.1742, 0.0535, 0.5995], ["P", "4c", 0.3738, 0.25, 0.8767]], "relaxed_in": "r²SCAN", "starting_structure": "a calculated one from the Materials Project"}, "ground_state": {"method": "r²SCAN", "program": "dft", "energy_above_hull_meV_per_atom": 0, "magnetic_order": "none"}, "notes_on_the_results": {"notes": ["If it's really a metal, free electrons largely hide the infrared lines.", "A separate calculation of its harmonic spectrum, by frozen waves, found no imaginary mode at its own wavevectors."]}, "run_times": {"this_property": ["r²SCAN relaxation in a fixed cell, 6 runs (16 atoms, 432 k-points): from 19 s to 40 s (both of those: 4 steps) on 16 vCPUs, summing to 2.7 min.", "r²SCAN DFPT Γ-point phonons with their ground state, 3 runs (16 atoms, 432 k-points): 28 to 70 min each on 16 vCPUs, summing to 2.7 h.", "Together these used 45 vCPU-hours."]}}